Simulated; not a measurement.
{"material": "amorphous Ge₂Nd₂O₇ on 4H-SiC", "family": "amorphous insulators on GaN and silicon carbide", "design": {"channel": "4H-SiC", "host": "Ge", "guest": "Nd", "share": 0.5, "nitrogen": 0}, "what": "one cell of amorphous Ge₂Nd₂O₇", "formula": "Nd18Ge18O63", "method": "Quenched from the melt with the learned potential PET-MAD, which also gave the vibrations, and relaxed with its cell in r²SCAN (our DFT code). The gap with vibrations is from one snapshot, so its difference from the gap at rest is noisy. A gap is at Γ. It passes over one filled level for every 20 anions, and up to as many empty ones that are spread over fewer than ten atoms. The optical permittivity is from r²SCAN in VASP.", "check_against_measurements": {"summary": "Barriers for holes were compared with 18 photoemission values from three groups, mostly of simple oxides on GaN. A change of insulator within one group's values was 0.63 eV off, against 1.03 eV for predicting no change, but among the metal oxides alone it was hardly better than predicting no change. Barriers for electrons failed the same check (1.6 eV off, no better than no change), and oxynitrides, the interface's own dipole and the other properties are unchecked.", "properties": {"barrier for holes": {"bar": "missed, with an error in a change of 0.63 eV, where 0.5 was allowed and predicting no change gives 1.03", "least_change_taken_as_resolved": "0.65 eV"}}, "failed": {"barrier for electrons": "an error in a change of 1.63 eV, against a bar of 0.50 and 1.60 for predicting no change"}}, "known_limit": "Against 12 measured cases on GaN and SiC, ten of this method's conduction edges were within about 0.8 eV, as often high as low. MgO's was about 3 eV too low, and that of an oxide of Al and Ti 1.5 eV too high. So a change in the barrier for electrons between insulators was no better than predicting none. Where our DFT code holds a lanthanide's 4f shell in the core, it uses pslibrary's PAW files with an added f projector. That projector was set by agreement with VASP, so a repeat in VASP isn't wholly independent.", "caveats": ["The learned potential treated Nd as La. DFT has Nd with its 4f shell in the core, so the edges leave out any 4f levels.", "By our own rule, a cell is partly crystallised if its cations' strongest Bragg peak is over half a perfect crystal's. Glassy ones have 0.15 to 0.4 of it, and some lie between.", "The hybrid's gaps of these glasses can miss those of real films by about 2 eV either way. Silica's is 9.9 eV against a measured 8.9 (Afanas'ev and Stesmans, 2000), and MgO's barriers on GaN are 2.3 eV for holes and 0.1 for electrons, against a measured 1.2 and 2.8 (Supardan and colleagues, 2019)."], "quench_ps": 13.8, "partly_crystallised": false, "density_g_cm3": 5.757, "optical_permittivity_zz": 3.556, "gap_ev": {"r2scan": 3.778, "hse06": 4.864, "dielectric_dependent_pbe0": 5.914, "dielectric_dependent_pbe0_with_vibrations": 5.247}, "cations": {"Ge": {"anions_around": 4.167, "median_bond_angstrom": 1.769}, "Nd": {"anions_around": 7.556, "median_bond_angstrom": 2.479}}, "largest_force_left_ev_angstrom": 0.038, "structure_from_learned_potential": {"lattice_angstrom": [[11.439, 0.0, 0.0], [0.0, 11.439, 0.0], [0.0, 0.0, 11.439]], "sites_fractional": [["Ge", 0.0858, 0.6374, 0.7694], ["O", 0.5834, 0.3317, 0.7996], ["O", 0.2047, 0.4915, 0.4879], ["Nd", 0.9953, 0.4341, 0.5388], ["Ge", 0.4784, 0.2643, 0.8794], ["Nd", 0.8236, 0.7947, 0.9401], ["Nd", 0.166, 0.196, 0.3175], ["Ge", 0.4412, 0.5396, 0.7182], ["O", 0.3353, 0.3109, 0.9008], ["O", 0.5313, 0.1637, 0.5659], ["O", 0.1875, 0.3544, 0.1892], ["Nd", 0.843, 0.2651, 0.2994], ["O", 0.3601, 0.6497, 0.6553], ["O", 0.9509, 0.9398, 0.8575], ["O", 0.9405, 0.9569, 0.547], ["Nd", 0.5918, 0.0019, 0.0824], ["Nd", 0.8802, 0.7497, 0.5334], ["O", 0.844, 0.58, 0.6749], ["Ge", 0.6841, 0.5356, 0.4078], ["Nd", 0.2227, 0.6917, 0.4889], ["O", 0.7909, 0.1842, 0.4953], ["O", 0.19, 0.7241, 0.276], ["O", 0.8596, 0.0406, 0.3268], ["O", 0.741, 0.1634, 0.1177], ["Nd", 0.0795, 0.9574, 0.7023], ["Ge", 0.8267, 0.0369, 0.4841], ["O", 0.3973, 0.6571, 0.1092], ["O", 0.7103, 0.9382, 0.5093], ["Nd", 0.6024, 0.9761, 0.6887], ["Ge", 0.4447, 0.1823, 0.4461], ["Ge", 0.285, 0.9508, 0.1063], ["O", 0.335, 0.0751, 0.4297], ["O", 0.4032, 0.7003, 0.3654], ["O", 0.2068, 0.8953, 0.5319], ["Ge", 0.8787, 0.1858, 0.7631], ["Ge", 0.8053, 0.9163, 0.2485], ["O", 0.0848, 0.3822, 0.9737], ["Ge", 0.1176, 0.7266, 0.9951], ["O", 0.8204, 0.9433, 0.0987], ["O", 0.2881, 0.0643, 0.6789], ["Ge", 0.2845, 0.3824, 0.5524], ["O", 0.0168, 0.2859, 0.3984], ["O", 0.816, 0.6562, 0.0923], ["O", 0.436, 0.5507, 0.8724], ["O", 0.8601, 0.796, 0.3213], ["Nd", 0.9831, 0.646, 0.2244], ["Nd", 0.1488, 0.2672, 0.8056], ["O", 0.2002, 0.6957, 0.8593], ["O", 0.8572, 0.335, 0.7124], ["O", 0.4641, 0.9103, 0.5462], ["O", 0.1948, 0.0654, 0.8797], ["O", 0.9386, 0.437, 0.1783], ["Nd", 0.0002, 0.0402, 0.0257], ["O", 0.4714, 0.1193, 0.8244], ["O", 0.0086, 0.1468, 0.6926], ["Nd", 0.2971, 0.4678, 0.048], ["Ge", 0.329, 0.9785, 0.5559], ["O", 0.6459, 0.6111, 0.2822], ["O", 0.7296, 0.4021, 0.9936], ["O", 0.7232, 0.607, 0.8766], ["O", 0.0809, 0.4883, 0.7397], ["O", 0.1389, 0.6004, 0.0776], ["O", 0.6997, 0.7859, 0.7185], ["O", 0.5923, 0.5394, 0.6737], ["O", 0.2406, 0.8307, 0.0201], ["O", 0.0656, 0.735, 0.6549], ["Nd", 0.6417, 0.5827, 0.0818], ["O", 0.0127, 0.8118, 0.0658], ["Ge", 0.3353, 0.7291, 0.2308], ["Ge", 0.5236, 0.3653, 0.2885], ["O", 0.5187, 0.2097, 0.3131], ["Ge", 0.6728, 0.2883, 0.0714], ["O", 0.9335, 0.2107, 0.9046], ["Ge", 0.0488, 0.3505, 0.1197], ["O", 0.0027, 0.6207, 0.438], ["O", 0.6504, 0.9209, 0.2574], ["O", 0.3984, 0.4033, 0.6538], ["Nd", 0.6663, 0.3175, 0.6199], ["O", 0.4305, 0.4309, 0.1949], ["O", 0.1759, 0.2941, 0.608], ["Nd", 0.5731, 0.8003, 0.4026], ["O", 0.5348, 0.2361, 0.0247], ["O", 0.3878, 0.0075, 0.0048], ["O", 0.3489, 0.3053, 0.4319], ["O", 0.1794, 0.0409, 0.1616], ["O", 0.745, 0.1178, 0.7347], ["O", 0.5659, 0.4277, 0.4258], ["O", 0.7983, 0.4375, 0.4347], ["Ge", 0.3413, 0.0326, 0.8384], ["O", 0.6588, 0.371, 0.2079], ["O", 0.6911, 0.6583, 0.5001], ["Ge", 0.7073, 0.632, 0.7249], ["O", 0.6023, 0.8265, 0.9909], ["O", 0.3825, 0.8826, 0.2074], ["Nd", 0.8879, 0.462, 0.8807], ["O", 0.005, 0.207, 0.1618], ["O", 0.4095, 0.9047, 0.7878], ["Nd", 0.4171, 0.7537, 0.9154], ["O", 0.9862, 0.6582, 0.8877]]}, "structure_after_r2scan": {"lattice_angstrom": [[11.379, 0.251, 0.039], [0.251, 11.664, -0.143], [0.039, -0.143, 10.681]], "sites_fractional": [["Ge", 0.1128, 0.6338, 0.7789], ["O", 0.5411, 0.332, 0.7797], ["O", 0.1976, 0.5164, 0.5], ["Nd", 0.9904, 0.4351, 0.5383], ["Ge", 0.4593, 0.2514, 0.8767], ["Nd", 0.8049, 0.798, 0.9152], ["Nd", 0.1723, 0.1981, 0.3154], ["Ge", 0.4682, 0.4944, 0.7438], ["O", 0.319, 0.2972, 0.9207], ["O", 0.5432, 0.1779, 0.5584], ["O", 0.1911, 0.3537, 0.1876], ["Nd", 0.8484, 0.2574, 0.2934], ["O", 0.4182, 0.6334, 0.682], ["O", 0.9406, 0.9334, 0.8535], ["O", 0.9672, 0.9392, 0.5351], ["Nd", 0.5862, 0.0216, 0.078], ["Nd", 0.8902, 0.7507, 0.5537], ["O", 0.8314, 0.6266, 0.7353], ["Ge", 0.6885, 0.5229, 0.4064], ["Nd", 0.2801, 0.6938, 0.5072], ["O", 0.8219, 0.1829, 0.4976], ["O", 0.2458, 0.6904, 0.2911], ["O", 0.8697, 0.0341, 0.313], ["O", 0.7666, 0.1569, 0.0903], ["Nd", 0.0931, 0.9481, 0.7089], ["Ge", 0.857, 0.0365, 0.4863], ["O", 0.4428, 0.6812, 0.0978], ["O", 0.7337, 0.9635, 0.5279], ["Nd", 0.6199, 0.0008, 0.7117], ["Ge", 0.4458, 0.1933, 0.4403], ["Ge", 0.27, 0.9368, 0.1195], ["O", 0.3401, 0.0869, 0.4267], ["O", 0.4609, 0.7093, 0.3786], ["O", 0.2296, 0.8918, 0.5245], ["Ge", 0.8887, 0.1972, 0.7624], ["Ge", 0.789, 0.9172, 0.2513], ["O", 0.0891, 0.3891, 0.9634], ["Ge", 0.0941, 0.7308, 0.0422], ["O", 0.7924, 0.9309, 0.0897], ["O", 0.2722, 0.0807, 0.6814], ["Ge", 0.2693, 0.3937, 0.5495], ["O", 0.0177, 0.2968, 0.3867], ["O", 0.8072, 0.6272, 0.0281], ["O", 0.4515, 0.5176, 0.907], ["O", 0.8181, 0.7954, 0.3393], ["Nd", 0.9153, 0.6291, 0.2233], ["Nd", 0.1446, 0.2531, 0.8007], ["O", 0.2378, 0.6231, 0.8719], ["O", 0.8759, 0.3448, 0.7133], ["O", 0.4752, 0.9326, 0.5717], ["O", 0.1709, 0.0686, 0.8944], ["O", 0.9224, 0.4264, 0.1563], ["Nd", 0.9736, 0.0399, 0.0358], ["O", 0.4526, 0.1041, 0.8265], ["O", 0.0084, 0.1332, 0.6809], ["Nd", 0.2802, 0.4797, 0.0401], ["Ge", 0.333, 0.9904, 0.5578], ["O", 0.7034, 0.5838, 0.2621], ["O", 0.7262, 0.3941, 0.9505], ["O", 0.6192, 0.675, 0.8647], ["O", 0.0593, 0.5002, 0.7423], ["O", 0.1046, 0.5949, 0.1045], ["O", 0.6845, 0.7977, 0.6682], ["O", 0.6178, 0.5055, 0.6841], ["O", 0.2207, 0.8165, 0.0276], ["O", 0.0991, 0.7306, 0.6554], ["Nd", 0.6174, 0.5578, 0.055], ["O", 0.9839, 0.8093, 0.1221], ["Ge", 0.3804, 0.7325, 0.2408], ["Ge", 0.5277, 0.3635, 0.2669], ["O", 0.5105, 0.2137, 0.2903], ["Ge", 0.6934, 0.2796, 0.0396], ["O", 0.9499, 0.2097, 0.9108], ["Ge", 0.052, 0.3479, 0.1161], ["O", 0.9512, 0.604, 0.4348], ["O", 0.6348, 0.9399, 0.2711], ["O", 0.3599, 0.4062, 0.6776], ["Nd", 0.6847, 0.311, 0.6168], ["O", 0.4491, 0.4453, 0.1654], ["O", 0.1613, 0.3023, 0.5921], ["Nd", 0.6076, 0.8203, 0.4444], ["O", 0.5519, 0.2234, 0.0099], ["O", 0.3723, 0.9945, 0.0124], ["O", 0.3456, 0.3157, 0.424], ["O", 0.1603, 0.0281, 0.1772], ["O", 0.744, 0.1534, 0.7516], ["O", 0.562, 0.4318, 0.4128], ["O", 0.7898, 0.4126, 0.4499], ["Ge", 0.318, 0.0253, 0.8504], ["O", 0.6699, 0.3539, 0.1907], ["O", 0.6929, 0.6388, 0.5151], ["Ge", 0.6767, 0.6476, 0.707], ["O", 0.6276, 0.9226, 0.9059], ["O", 0.3769, 0.8862, 0.2249], ["Nd", 0.9033, 0.4843, 0.8971], ["O", 0.0151, 0.2075, 0.156], ["O", 0.317, 0.8865, 0.7854], ["Nd", 0.4088, 0.7334, 0.8803], ["O", 0.0164, 0.699, 0.8969]]}, "run_times": ["r²SCAN and HSE06 on the channel's crystal in our DFT code (8 atoms): 8 s on 16 vCPUs (Intel Xeon).", "melt, quench and vibrations of the glass with PET-MAD, 6 runs (99 atoms): 1,148 to 1,833 s each on 4 vCPUs (AMD EPYC, Intel Xeon).", "r²SCAN relaxation of the glass in our DFT code, 6 runs (99 atoms): 255 to 538 s each on 16 vCPUs (AMD EPYC).", "levels of the glass in our DFT code, once with HSE06 and twice with dielectric-dependent PBE0, 6 runs (99 atoms): 263 to 742 s each on 16 vCPUs (AMD EPYC, Intel Xeon).", "melt and quench of the insulator on the channel with PET-MAD, 10 runs (279 atoms): 1,009 to 1,935 s each on 16 vCPUs (AMD EPYC).", "r²SCAN relaxation of the stack in our DFT code, 10 runs (375 atoms): 256 to 653 s each on 16 vCPUs (AMD EPYC, Intel Xeon)."]}